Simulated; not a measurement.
{"material": "anatase TiO₂ with 1 Si for Ti in 8 formula units, as a (001) film at +2% biaxial strain", "wanted": "its permittivity, soft modes and gap, as a capacitor's dielectric", "series": ["anatase TiO₂ with 1 M for Ti in 8 formula units, as a (001) film at +2% biaxial strain: M changes", "anatase TiO₂ with 1 Si for Ti in 8 formula units, as a (001) film under biaxial strain: the strain changes", "anatase TiO₂ with 1 Si for Ti in 8 formula units, as a (hkl) film at +2% biaxial strain: the film's plane changes"], "method": "Plane-wave PAW DFT in VASP 6.6.1 (a patched build, r10), at 0 K and without spin, in a neutral periodic cell, Ti₇SiO₁₆. It has a cutoff of 600 eV, mostly the GW potentials, a correction for Pulay stress, and 8 k-points, moved a quarter of a step off Γ. The learned potential PET-MAD searched for distortions from 33 shaken starts, and PBEsol relaxed its lowest minimum. Each functional relaxed the atoms and the lattice itself, and went on downhill wherever a vibration at Γ was unstable, alone or with a strain, whose stiffness was taken from the learned potential. So only distortions with this cell's period were tried. The film is a bulk cell with no surfaces, which can stretch and shear out of its plane. Its strain is counted from the stress-free cell's lattice in the same functional, with the shear that its dopants' order gives it, and is positive in tension. Force constants are by central differences: along all 69 directions in PBEsol, and along the soft and polar ones (12 in r²SCAN+rVV10 and 16 in the LDA) in the others, with PBEsol's between the rest. Optical permittivities and Born charges are by perturbation theory, which VASP doesn't have for meta-GGAs. So each permittivity that is labelled r²SCAN+rVV10 has that functional's structure and forces, but PBEsol's optical part and Born charges on that structure. For fields of 1 MV/cm, the atoms are relaxed at fixed strain under the field's forces on their zero-field Born charges, with the symmetry that the field leaves. Gaps are on a finer mesh through Γ. A hybrid's is for the r²SCAN+rVV10 structure, as PBEsol's gap there plus the hybrid's change from it on a coarse mesh. The dielectric-dependent hybrid is PBE0 with its share of exact exchange set to 1 over PBEsol's mean optical permittivity there.", "definitions": "Permittivities are relative and at fixed strain, for one domain with classical ions at 0 K, and have no part from moving walls, hopping defects or carriers. a, b and c are the conventional axes of the ideal anatase structure, as this cell deforms them. Where it shears them, values along a, b and c are along the three perpendicular directions that lie nearest to them. A mean is a third of the trace. A numerical range is for every force constant being 0.1 eV/Å² stiffer or softer, and a permittivity is given as over a value where a direction that carries a dipole is too flat to resolve. The permittivity between two fields is the change in electric displacement over the change in field, each applied to the relaxed cell. An axis's soft mode is the lowest transverse vibration that gives at least a tenth of the ions' permittivity along it, or else the one that gives most. Where several give about a tenth, a slight change in the forces can change which that is. Even with no strain, a film's plane can split equal vibrations, and so their share. A negative frequency is an imaginary one. A polar distortion is one that allows a polarisation which the ions on their ideal sites wouldn't, and may be only a dopant's off-centring. Shifts are from the nearest ideal sites, less the anions' mean shift. Their polarisation has no part from the electrons, and includes that of the atoms that move around a dopant or vacancy, which isn't ferroelectricity. Space groups hold within 0.012 Å, and coordinations are Hoppe's effective ones. A cell's framework is the bonds of the cations on Ti's sites, up to 1.3 times each one's mean length. The cell counts as its phase while it keeps most of the ideal framework's bonds, gains few others, and keeps roughly its shape, so it may be tilted, distorted, or rebuilt around a dopant.", "known_errors": ["Against measurements, where the first method is judged by marks that were set beforehand. In these checks alone, a cell with any polar distortion counts as having a 1/ε of 0, since none of the measured crystals is ferroelectric.", "1/ε of rutile, anatase, SnO₂ and GeO₂ at room temperature, in r²SCAN+rVV10, PBEsol and the LDA: 7 values are off by a mean 27%, 31% and 21%, or with signs −23%, −31% and −19% (mark 20%). That misses.", "1/ε of rutile, titanates and BaZrO₃ under 50 K, in r²SCAN+rVV10, PBEsol and the LDA: 6 values are off by a mean 32%, 49% and 31%, or with signs −27%, −49% and −2.7% (mark 20%). That misses.", "1/ε between undoped oxides or their axes, in r²SCAN+rVV10, PBEsol and the LDA: 20 changes are off by 23%, 24% and 26% of their mean size (mark 50%); the sign is right in 20, 20 and 20 of 20 (mark 80%). That passes. Scored again afterwards, with each polar cell's own permittivity: 20 changes are off by 24%, 26% and 26% of their mean size; the sign is right in 20, 19 and 20 of 20.", "1/ε with doping or alloying, in rutile, perovskites and MgO, where Al in rutile has only a sign, in r²SCAN+rVV10, PBEsol and the LDA: 7 changes are off by 132%, 122% and 136% of their mean size (mark 50%); the sign is right in 8, 5 and 7 of 10 (mark 80%). That misses. Scored again afterwards, with each polar cell's own permittivity: 7 changes are off by 62%, 72% and 63% of their mean size; the sign is right in 8, 6 and 7 of 10.", "Anatase's soft mode under strain, with no measurement on strained rutile, in r²SCAN+rVV10, PBEsol and the LDA: 3 changes are off by 113%, 121% and 62% of their mean size (mark 50%); the sign is right in 3, 3 and 3 of 3 (mark 100%). That misses.", "SrTiO₃'s permittivity between ±1 MV/cm at room temperature, from a fit that is probably extrapolated, and which of two directions in rutile a field lowers more, in r²SCAN+rVV10, PBEsol and the LDA: 1 value is off by 39%, 54% and 17%, or with signs 39%, 54% and 17% (mark 30%); the sign is right in 1, 1 and 1 of 1 (mark 100%). That misses.", "Undoped oxides' soft modes at room temperature, in r²SCAN+rVV10, PBEsol and the LDA: 11 values are off by a mean 17%, 27% and 15%, or with signs −14%, −27% and −9% (mark 15%). That misses.", "Lattice constants from rutile to RuO₂, IrO₂ and SnO₂, in r²SCAN+rVV10, PBEsol and the LDA: 6 changes are off by 10%, 17% and 16% of their mean size (mark 20%); the sign is right in 6, 6 and 6 of 6 (mark 100%). That passes.", "Undoped oxides' lattice constants at room temperature, in r²SCAN+rVV10, PBEsol and the LDA: 12 values are off by a mean 0.2%, 0.3% and 1.2%, or with signs −0.2%, −0.3% and −1.2% (mark 0.5%). That passes.", "Undoped oxides' optical permittivity, which for the first method is PBEsol's on its structure, in r²SCAN+rVV10, PBEsol and the LDA: 7 values are off by a mean 15%, 16% and 15%, or with signs 15%, 16% and 15% (mark 10%). That misses.", "Undoped oxides' gaps, mostly optical ones, in HSE06, the dielectric-dependent hybrid, r²SCAN+rVV10, PBEsol and the LDA: 18 values are off by a mean 8%, 6%, 29%, 42% and 40%, or with signs −2.6%, 3.0%, −29%, −42% and −40% (mark 10%); 11 changes are off by 38%, 20%, 38%, 48% and 43% of their mean size (mark 50%); the sign is right in 10, 11, 10, 9 and 10 of 11 (mark 80%). That passes.", "A ferroelectric cell's permittivity is that of one frozen domain. So a dopant or strain that makes it more polar can lower it here, and yet raise it at room temperature, by bringing the Curie point nearer. No such permittivity has a check against measurements.", "A finer k-mesh moved a soft mode's force constant by up to 0.1 eV/Å² in rutile, anatase and SrTiO₃, which is about 3% of a permittivity of 100, and 30% of one of 1,000. Equivalent axes can differ by as much. Four cases were repeated whole on finer meshes, which moved their gaps by under 1%.", "In the first 63 repeats in Quantum ESPRESSO, with other potentials, PBEsol's 1/ε differed by a median 3%. Soft crystals differed more: KTaO₃'s permittivity was about 330 here and 2,500 there, and BaO's 109 and 75.", "A doped cell is one arrangement, and not an average over them. So the arrangement, and the cell's shape, can decide the sign of a change, and of a trend with the share.", "The learned potential slightly favours polar forms. Of the first 135 cells that were searched again from another seed, two ended lower, by 1 and 4 meV per formula unit. "], "static_permittivity_normal_to_the_film": {"r²SCAN+rVV10": 23.0, "PBEsol": 24.3, "LDA": 23.0}, "static_permittivity_along_a_b_c": {"r²SCAN+rVV10": [98.7, 98.7, 23.0], "PBEsol": [102, 102, 24.3], "LDA": [64.7, 64.7, 23.0]}, "mean_static_permittivity": {"r²SCAN+rVV10": 73.5, "PBEsol": 76.4, "LDA": 50.8}, "optical_permittivity_along_a_b_c": {"PBEsol on the r²SCAN+rVV10 structure": [6.45, 6.45, 6.15], "PBEsol": [6.43, 6.43, 6.14], "LDA": [6.46, 6.46, 6.14]}, "normal to the film": {"static_permittivity's_numerical_range": {"r²SCAN+rVV10": [22.9, 23.2], "PBEsol": [24.2, 24.5], "LDA": [22.9, 23.1]}, "permittivity_between_fields_of_±1_MV_per_cm": {"r²SCAN+rVV10": 23.0, "PBEsol": 24.3, "LDA": 23.0}, "polarisation_gained_in_each_field_uC_per_cm2": {"r²SCAN+rVV10": [1.95, 1.95], "PBEsol": [2.06, 2.06], "LDA": [1.95, 1.95]}, "energy_stored_in_each_field_J_per_cm3": {"r²SCAN+rVV10": [0.98, 0.98], "PBEsol": [1.03, 1.03], "LDA": [0.97, 0.97]}}, "soft_mode_along_a_b_c_per_cm": {"r²SCAN+rVV10": [38, 38, 233], "PBEsol": [40, 40, 224], "LDA": [122, 122, 232]}, "its_share_of_the_ions'_permittivity": {"r²SCAN+rVV10": [0.3, 0.3, 0.13], "PBEsol": [0.25, 0.25, 0.14], "LDA": [0.17, 0.17, 0.12]}, "the_cell's_lowest_and_highest_optical_vibration_per_cm": {"PBEsol": [40, 790]}, "gap_eV": {"r²SCAN+rVV10": 2.09, "PBEsol": 1.72, "LDA": 1.66, "HSE06": 3.24, "dielectric-dependent hybrid": 3.13}, "dielectric-dependent_hybrid's_share_of_exact_exchange": 0.158, "space_group": {"r²SCAN+rVV10": "P-42m", "PBEsol": "P-42m", "LDA": "P-42m"}, "a_b_c_A": {"r²SCAN+rVV10": [3.806, 3.806, 9.219], "PBEsol": [3.803, 3.803, 9.246], "LDA": [3.775, 3.775, 9.162]}, "angles_deg": {"r²SCAN+rVV10": [90.0, 90.0, 90.0], "PBEsol": [90.0, 90.0, 90.0], "LDA": [90.0, 90.0, 90.0]}, "volume_per_formula_unit_A3": {"r²SCAN+rVV10": 33.38, "PBEsol": 33.43, "LDA": 32.64}, "mean_polar_shift_of_Ti_along_a_b_c_A": {"r²SCAN+rVV10": [0.0, 0.0, 0.0], "PBEsol": [0.0, 0.0, 0.0], "LDA": [0.0, 0.0, 0.0]}, "as_a_film": {"normal_along_a_b_c": [0.0, 0.0, 1.0], "mean_stress_in_the_plane_GPa": {"r²SCAN+rVV10": 6.4, "PBEsol": 6.0, "LDA": 6.5}, "energy_over_the_stress-free_cell_meV_per_formula_unit": {"r²SCAN+rVV10": 26.8, "PBEsol": 24.8, "LDA": 26.1}}, "what_explains_them_in_r²SCAN+rVV10": {"by_element": {"Ti": {"mean_bond_A": 1.955, "shortest_bond_A": 1.909, "coordination": 6.0, "largest_shift_A": 0.06, "mean_PBEsol_born_charge_along_a_b_c_e": [6.21, 6.21, 5.71]}, "Si": {"mean_bond_A": 1.812, "shortest_bond_A": 1.756, "coordination": 5.9, "largest_shift_A": 0.0, "mean_PBEsol_born_charge_along_a_b_c_e": [4.93, 4.93, 4.33]}, "O": {"largest_shift_A": 0.16, "mean_PBEsol_born_charge_along_a_b_c_e": [-3.03, -3.03, -2.77]}}, "framework's_bonds": {"ideal": 48, "lost": 0, "new": 0}, "valence_edge": {"over_the_mean_potential_at_the_oxygen_cores_eV": 122.73, "elements'_shares": {"O": 0.95, "Ti": 0.05}}, "conduction_edge": {"over_the_mean_potential_at_the_oxygen_cores_eV": 124.82, "elements'_shares": {"Ti": 0.98}}}, "changes": {"from": "anatase TiO₂ with 1 Si for Ti in 8 formula units, as a (001) film at 0% biaxial strain", "1000 over the static permittivity normal to the film": {"r²SCAN+rVV10": 1.5, "PBEsol": 1.4, "LDA": 1.4, "methods_agree_on_the_sign": "yes"}, "1000 over the mean static permittivity": {"r²SCAN+rVV10": -13.7, "PBEsol": -12.6, "LDA": -9.6, "methods_agree_on_the_sign": "yes"}, "the permittivity between fields of ±1 MV/cm normal to the film": {"r²SCAN+rVV10": -0.9, "PBEsol": -0.9, "LDA": -0.8, "methods_agree_on_the_sign": "yes"}, "the gap, in eV": {"r²SCAN+rVV10": -0.09, "PBEsol": -0.09, "LDA": -0.11, "HSE06": -0.1, "dielectric-dependent hybrid": -0.1, "methods_agree_on_the_sign": "yes"}}, "r²SCAN+rVV10_structure": {"cell_A": [[3.806, 3.806, 0.0], [3.806, -3.806, 0.0], [0.0, 0.0, -9.219]], "fractional_positions": {"Ti": "0.0000 0.5000 0.5000; 0.2519 0.2481 0.2564; 0.0000 0.0000 0.0000; 0.2519 0.7519 0.7436; 0.7481 0.2481 0.7436; 0.7481 0.7519 0.2564; 0.5000 0.5000 0.0000", "Si": "0.5000 0.0000 0.5000", "O": "0.0000 0.5000 0.2929; 0.0000 0.5000 0.7071; 0.0000 0.0000 0.7862; 0.5000 0.0000 0.3095; 0.2523 0.2477 0.0417; 0.2597 0.2403 0.4698; 0.5000 0.0000 0.6905; 0.0000 0.0000 0.2138; 0.2597 0.7597 0.5302; 0.2523 0.7523 0.9583; 0.5000 0.5000 0.7862; 0.7403 0.2403 0.5302; 0.7477 0.7523 0.0417; 0.7403 0.7597 0.4698; 0.7477 0.2477 0.9583; 0.5000 0.5000 0.2138"}}, "run_times": ["a search with the learned potential PET-MAD, 2 runs (24 atoms): 51 to 98 s each on 16 vCPUs (Intel Xeon).", "PBEsol relaxation in VASP, 4 runs (24 atoms): 120 to 259 s each on 16 vCPUs (AMD EPYC).", "PBEsol forces on displaced atoms in VASP, 2 runs (24 atoms): 650 to 1,058 s each on 16 vCPUs (Intel Xeon).", "r²SCAN+rVV10 relaxation in VASP, 2 runs (24 atoms): 724 to 819 s each on 16 vCPUs (AMD EPYC).", "PBEsol permittivity and Born charges by perturbation theory in VASP, 3 runs (24 atoms): 562 to 1,566 s each on 16 vCPUs (AMD EPYC, Intel Xeon).", "r²SCAN+rVV10 forces on displaced atoms in VASP, 2 runs (24 atoms): 926 to 1,015 s each on 16 vCPUs (AMD EPYC).", "r²SCAN+rVV10 relaxation under constant forces in VASP (24 atoms): 680 s on 16 vCPUs (AMD EPYC).", "r²SCAN+rVV10 levels on a fine mesh in VASP (24 atoms): 391 s on 16 vCPUs (AMD EPYC).", "PBEsol relaxation under constant forces in VASP (24 atoms): 153 s on 16 vCPUs (AMD EPYC).", "PBEsol levels on a fine mesh in VASP, 3 runs (24 atoms): 159 to 330 s each on 16 vCPUs (AMD EPYC, Intel Xeon).", "LDA relaxation in VASP, 2 runs (24 atoms): 163 to 217 s each on 16 vCPUs (AMD EPYC, Intel Xeon).", "LDA forces on displaced atoms in VASP, 5 runs (24 atoms): 68 to 412 s each on 16 vCPUs (AMD EPYC, Intel Xeon).", "LDA permittivity and Born charges by perturbation theory in VASP (24 atoms): 402 s on 16 vCPUs (AMD EPYC).", "LDA relaxation under constant forces in VASP (24 atoms): 110 s on 16 vCPUs (AMD EPYC).", "LDA levels on a fine mesh in VASP (24 atoms): 180 s on 16 vCPUs (AMD EPYC).", "HSE06 single point in VASP, 2 runs (24 atoms): 437 to 643 s each on 32 vCPUs (AMD EPYC, Intel Xeon).", "dielectric-dependent hybrid single point in VASP (24 atoms): 402 s on 32 vCPUs (AMD EPYC)."]}